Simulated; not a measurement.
{"formula": "MnAu4", "space_group": "I4/m", "property": "orbital make-up of the electronic states", "method": {"name": "r²SCAN, with Löwdin's projections of the states", "program": "our DFT code", "known_error": "In our tests on 61 crystals, our DFT code and VASP agreed within 0.05 eV on a centre and 1 point on a share nine times in ten, but another choice of orbitals often changes a share by 10 to 60% of itself, and typically moves a centre by 0.1 eV, or by 0.3 for an early metal's d and 0.7 for a metal's p."}, "notes": ["Our DFT code projects the states on free atoms' orbitals, made orthogonal by Löwdin's method, and our own script averages over energy, so counts and shares are approximate.", "A shell's centre is the mean energy of the middle 80% of its filled states, over all its element's atoms, and its marks are the means around their 10% and 90% points. Its count includes its share of the bonds, so a formally empty shell has one too.", "Energies are from the Fermi level, and states are counted down to −12 eV. A shell may have gaps between its marks, so its centre is a mean and needn't be a level. Weight in a distant band can pull a mark far out, and the centre too.", "Densities of states are of both spins, and are converged to about 5%, except beside narrow peaks and in dips. Those at the Fermi level are averaged over about 0.1 eV, so beside a steep edge they take in its tail.", "These states are calculated without spin–orbit coupling, which would split Au 5d.", "The remaining notes are on the crystal's structure and ground state.", "r²SCAN can give a metal moments that are too large, or that the real one lacks, and can choose the wrong order."], "caution": "Some of these results are doubtful; see the notes after them.", "values": {"filled_shells": {"Mn 3d": {"electrons_per_atom": 5.5, "centre_eV": -3.43, "lower_mark_eV": -5.5, "upper_mark_eV": -1.9}, "Au 5d": {"electrons_per_atom": 9.7, "centre_eV": -4.59, "lower_mark_eV": -6.5, "upper_mark_eV": -2.6}}, "states_at_the_fermi_level_per_eV_per_atom": 0.29, "mean_states_per_eV_per_atom_in_ranges_from_the_fermi_level": {"−1.5 to 0 eV": 0.3, "−0.3 to 0 eV": 0.3, "0 to 0.3 eV": 0.29, "0 to 1.5 eV": 0.32}, "shares_at_the_fermi_level_percent": {"Mn 3d": 19, "Au 5d": 18, "the rest": 63}, "states_at_the_fermi_level_per_eV_per_atom_of_its_element": {"Mn 3d": 0.27, "Au 5d": 0.063}}, "structure": {"cell": {"a": 6.516, "c": 4.016}, "sites": [["Mn", "2a", 0, 0, 0], ["Au", "8h", 0.2045, 0.3983, 0]], "relaxed_in": "r²SCAN", "starting_structure": "a calculated one from the Materials Project"}, "ground_state": {"method": "r²SCAN", "program": "our DFT code", "energy_above_hull_meV_per_atom": 0, "magnetic_order": "ferromagnetic"}, "notes_on_the_results": {"notes": ["Within 1.5 eV of the Fermi level the density of states, per eV and atom and averaged over about 0.1 eV, is highest (0.70) at the upper end of that range. Within 1.5 eV of the Fermi level it is lowest (0.23) at +0.70 eV.", "The rest of the states lies in shells that aren't named, such as most elements' outer s, or in no orbital, as between the atoms. At the Fermi level it is so large that the named shells are a poor description. Most metals' empty p shells aren't projected on, so their neighbours' counts and shares take in part of that weight."]}, "run_times": {"this_property": ["Our DFT code, r²SCAN single point with density of states (5 atoms, 10×10×10 k-mesh, 19×19×19 k-mesh for the density of states, spin-polarised): 33 s on 16 vCPUs (AMD EPYC)."]}}